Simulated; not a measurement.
{"formula": "Sr2Mg7", "space_group": "R-3m", "property": "orbital make-up of the electronic states", "method": {"name": "r²SCAN, with Löwdin's projections of the states", "program": "our DFT code", "known_error": "In our tests on 61 crystals, our DFT code and VASP agreed within 0.05 eV on a centre and 1 point on a share nine times in ten, but another choice of orbitals often changes a share by 10 to 60% of itself, and typically moves a centre by 0.1 eV, or by 0.3 for an early metal's d and 0.7 for a metal's p."}, "notes": ["Our DFT code projects the states on free atoms' orbitals, made orthogonal by Löwdin's method, and our own script averages over energy, so counts and shares are approximate.", "Densities of states are of both spins, and are converged to about 5%, except beside narrow peaks and in dips. Those at the Fermi level are averaged over about 0.1 eV, so beside a steep edge they take in its tail.", "The empty d shell of Sr is projected on for the shares, and not for the counts.", "The d shell of Sr is wide enough to take in part of the neighbours' states, so its weight at the Fermi level can be too high."], "caution": "Some of these results are doubtful; see the notes after them.", "values": {"states_at_the_fermi_level_per_eV_per_atom": 0.55, "mean_states_per_eV_per_atom_in_ranges_from_the_fermi_level": {"−1.5 to 0 eV": 0.52, "−0.3 to 0 eV": 0.64, "0 to 0.3 eV": 0.55, "0 to 1.5 eV": 0.52}, "shares_at_the_fermi_level_percent": {"Sr 4d": 41, "the rest": 59}, "states_at_the_fermi_level_per_eV_per_atom_of_its_element": {"Sr 4d": 1.02}}, "structure": {"cell": {"a": 6.318, "c": 45.428}, "sites": [["Sr", "6c", 0, 0, 0.3491], ["Sr", "6c", 0, 0, 0.4461], ["Mg", "3a", 0, 0, 0], ["Mg", "6c", 0, 0, 0.1119], ["Mg", "6c", 0, 0, 0.2214], ["Mg", "9d", 0.5, 0, 0.5], ["Mg", "18h", 0.1662, 0.8338, 0.7237]], "relaxed_in": "r²SCAN", "starting_structure": "a calculated one from the Alexandria database"}, "ground_state": {"method": "r²SCAN", "program": "our DFT code", "energy_above_hull_meV_per_atom": 14, "magnetic_order": "none"}, "notes_on_the_results": {"notes": ["This analysis names no shell of its elements.", "Within 1.5 eV of the Fermi level the density of states, per eV and atom and averaged over about 0.1 eV, is highest (0.72) at −0.25 eV. Within 1.5 eV of the Fermi level it is lowest (0.35) at −1.40 eV.", "The rest of the states lies in shells that aren't named, such as most elements' outer s, or in no orbital, as between the atoms. At the Fermi level it is so large that the named shells are a poor description. Most metals' empty p shells aren't projected on, so their neighbours' counts and shares take in part of that weight."]}, "run_times": {"this_property": ["Our DFT code, r²SCAN single point with density of states (18 atoms, 7×7×7 k-mesh, 12×12×12 k-mesh for the density of states): 64 s on 16 vCPUs (AMD EPYC)."]}}